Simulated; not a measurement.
{"formula": "C6H4Cl2", "space_group": "P2_1/c", "property": "relaxed structure and formation energy", "method": {"name": "r²SCAN+rVV10", "program": "dft", "known_error": "On molecular and organic crystals with hydrogen in our tests, none with a Hubbard U, it put 14 formation energies 0.1 eV per atom below their measured enthalpies, and made volumes 5% too small, on average. Its competing phases and elements may have used any of our builds. Put on one zero, their energies agreed within 0.13 meV per atom in nine of ten, but about one magnetic run in fifty ended in another state."}, "notes": ["The hull is built from a list of measured and predicted phases of these elements, in the same method. Most of those were relaxed by a learned potential and then loosely by DFT, which in a few left the potential's cell as it was.", "The formation energy leaves out zero-point energy, which matters with so much hydrogen.", "The cohesive energy is relative to free atoms, and not to free molecules.", "An organic compound can lie far above the hull and still keep, since its bonds change only over high barriers.", "A label such as C1 counts that element's sites, in the structure's order.", "The formation energy is relative to graphite, H₂ molecules and Cl₂ molecules.", "Our list of phases has no other structure of this formula, so none was compared.", "In a crystal of molecules, the gap in r²SCAN+rVV10 was typically 35 to 45% narrower than by G₀W₀ in our tests."], "structure": {"cell": {"a": 3.82, "b": 5.618, "c": 13.85, "beta": 100.03}, "sites": [["C", "4e", 0.0101, 0.0669, 0.0975], ["C", "4e", 0.1496, 0.7152, 0.4776], ["C", "4e", 0.158, 0.6466, 0.5742], ["H", "4e", 0.0174, 0.1177, 0.1732], ["H", "4e", 0.2669, 0.6183, 0.9602], ["Cl", "4e", 0.3603, 0.6682, 0.1683]], "relaxed_in": "r²SCAN+rVV10", "before_relaxation": {"source": "a measured one from the Crystallography Open Database", "space_group": "P2_1/c", "cell": {"a": 4.039, "b": 5.832, "c": 13.814, "beta": 99.85}, "sites": [["C", "4e", 0.0122, 0.0602, 0.0969], ["C", "4e", 0.143, 0.7015, 0.4763], ["C", "4e", 0.1556, 0.6405, 0.5724], ["H", "4e", 0.0206, 0.0998, 0.1625], ["H", "4e", 0.2395, 0.6617, 0.9606], ["Cl", "4e", 0.3525, 0.6781, 0.165]]}}, "values": {"formation_energy_eV_per_atom": -0.081, "energy_above_hull_meV_per_atom": 184, "cohesive_energy_eV_per_atom": 4.93, "band_gap_eV": 4.07, "gap_is_direct": false, "least_direct_gap_eV": 4.2, "density_g_per_cm3": 1.67, "volume_Å3_per_atom": 12.2, "magnetic_order": "none", "dimensions_of_bonding": 0, "is_polar": false, "nearest_neighbours_Å": {"C–H": 1.08, "C–C": 1.39, "C–Cl": 1.74}, "neighbours": {"C1": "1 H at 1.08 Å and 2 C at 1.39 Å (C–C–C 119°)", "C2": "1 H at 1.08 Å and 2 C at 1.39 Å (C–C–C 119°)", "C3": "2 C at 1.39 Å (121° apart) and 1 Cl at 1.74 Å", "H1": "1 C at 1.08 Å", "H2": "1 C at 1.08 Å", "Cl": "1 C at 1.74 Å"}, "lowest_mixture_of_other_formulas": [{"formula": "C", "share_of_atoms": 0.458}, {"formula": "HCl", "space_group": "Cmc2_1", "share_of_atoms": 0.333, "formation_energy_eV_per_atom": -0.632, "structure_is_from": "the Materials Project"}, {"formula": "CH4", "space_group": "I-43m", "share_of_atoms": 0.208, "formation_energy_eV_per_atom": -0.258, "structure_is_from": "the Materials Project"}], "energy_above_that_mixture_meV_per_atom": 184}, "measured": ["Measured at 293 K: a = 4.039 Å, b = 5.832 Å, c = 13.814 Å and β = 99.85° (Estop et al., Acta Crystallographica C, 1997; COD 2006743). The relaxed volume is 8.7% smaller. In the measured cell, the relaxed fractional coordinates put every atom but H within 0.09 Å of its measured place, and every H within 0.28 Å. A measured place of H is often rough, above all where it was found with X-rays, which hardly see H and put it too near the atom that it is bonded to."], "notes_on_the_results": {"notes": ["DFT reaches this structure both by itself and after a learned potential has taken the relaxation's first steps. No distortion of lower symmetry was looked for, except any that an order of spins or orbitals brings, so the crystal may be unstable against one.", "Its volume ends 9% smaller than in the measured structure from which it began. The calculation leaves out thermal and zero-point expansion.", "The strongest bonds, judged by their lengths, form separate C₆H₄Cl₂ groups, and the shortest contact between those is H–H at 2.34 Å. Between atoms other than H it is C–C at 3.43 Å.", "No moments survive from a start with parallel spins.", "The band gap is indirect, from a point near k = (0.14, 0.35, −0.31) to a point near k = (0.5, 0.44, 0). The least direct gap lies at a point near k = (0.5, 0.42, 0). Here k is in the reciprocal axes of the conventional cell."]}, "run_times": {"relaxation_and_ground_state": ["The learned potential PET-MAD, first guess at the structure, which DFT may not use (24 atoms): 17 s on 4 vCPUs (AMD EPYC).", "r²SCAN+rVV10 single point, 2 runs (24 atoms, 30 k-points, spin-polarised): 7 to 9 s each on 16 vCPUs (AMD EPYC).", "r²SCAN+rVV10 relaxation, 5 runs (24 atoms): from 6 s (36 k-points, 2 steps) to 13 s (30 k-points, 12 steps) on 16 vCPUs (AMD EPYC), summing to 46 s.", "r²SCAN+rVV10 single point with band energies, 3 runs (24 atoms, 36 k-points): from 6 s (bands at 44 k-points) to 10 s (bands at 94 k-points) on 16 vCPUs (AMD EPYC), summing to 22 s.", "Together these used 24 vCPU-minutes."]}}